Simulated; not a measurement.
{"title": "A matched pair for the selective deposition of SiO₂: Si(NCO)₄, with BuSH as the inhibitor, on Cu(111) and on SiOCH", "precursor": "Si(NCO)₄ [tetrakis(isocyanato)silane]", "inhibitor": "BuSH [butanethiol]", "co-reactant": "H₂O [water]", "series": ["Selective deposition: each precursor, after BuSH [butanethiol], on two surfaces. The first is bare Cu(111), and the second is methylated amorphous SiO₂ (a model of SiOCH), with 2.8 Si–CH₃ and 1.4 OH per nm²"], "method": "Plane-wave PAW DFT, on periodic slabs. Learned potentials quenched any glass and proposed the poses and paths, and r²SCAN+rVV10 refined the lowest, so it gives the structures, bond lengths and charges. The other functionals' energies are single points on those structures, with hybrids only where the slab has a gap. A lower pose or path may exist, and only a few sorts of first reaction were searched. On a layer those were up to three sorts at what is left of the surface, and one attack on the inhibitor.", "known_errors": "Such calculations failed our test of whether they predict a measured selectivity. A kinetic rule, which we fixed beforehand, turned their energies into a call of growth on one surface, on the other, or with no selectivity. It was right for 22 of 50 published cases (44%), where always saying “no selectivity” is right for 25. Of the 25 selective cases it got 6 and had 3 backwards, and it called 9 of the other 25 selective. Where all the functionals agreed it was right for 19 of 38. On 24 further cases it got 11, as does that same guess. This tests the slabs, the energies and that rule together, and says nothing of any one energy's accuracy. The simpler comparisons of rates that are given here weren't tested themselves, and neither they nor the methods' agreement should be read as a forecast of whether or where a film grows. Each surface is one small, ideal patch, which is taken to stay as it is. A rate is that of the most reactive site that was found, however scarce, so a face with few such sites can seem as reactive as one with many. Steps, grain boundaries, dirt, later reactions, the precursor's decomposition in the gas and the growth of nuclei are left out, so a ratio of first steps' rates isn't a film's selectivity. This method's transition states missed our check against measurements: r²SCAN+rVV10 put 18 of 19, mostly of small molecules on silicon and metals, lower against the gas than experiments do, and was off by 0.38 eV on average (76% of their mean size, or 3.7 decades in a rate at 250 °C), and rev-vdW-DF2 by 0.30 eV (59%). A second check judged r²SCAN+rVV10's mean errors by pass marks that we fixed beforehand. Its measurements are mostly of small molecules, and its desorptions mostly of weakly bound ones, near 200 K. The 55 free-energy barriers to desorption from metals were 22% off, mostly too high, which passes, but is no better than guessing one value for all (rev-vdW-DF2 was 30% off, mostly too low, and misses). Without Au and Ag r²SCAN+rVV10's error is 32%, which would miss. The 31 on bare oxides and graphite were 18% off, which passes (rev-vdW-DF2 was 29% off, and misses). The 20 prefactors of desorption were 1.5 decades off, mostly too high, which only just passes, but is no better than guessing one value for all. The 16 free-energy barriers to a first reaction on metals were 26% off, mostly too low, which misses (rev-vdW-DF2 was 26% off, mostly too low, and misses). The 14 free-energy barriers to a layer's decomposition on metals were 51% off, mostly too high, which misses, and is no better than guessing one value for all (rev-vdW-DF2 was 50% off, and misses). The worst was four times too high, in a perfect layer that left its fragments no free site, and 3 more layers gave no value. The 10 chances that a precursor reacts at a collision were 4.2 decades off, too high in 8, which misses, and is no better than guessing one value for all (rev-vdW-DF2 was 4.0 decades off, too high in 8, and misses). About half of those references are our estimates from the dose that saturates a face, whereas the calculation is for its best site. The 12 chances that H₂ or CH₄ reacts at a collision with a metal were 1.6 decades off, too high in 12, which passes (rev-vdW-DF2 was 1.0 decades off, too high in 10, and passes). The 43 full layers' densities were 27% off, which misses. On metals the outcome was right for 42 of 43 molecules that react on heating, and 18 of 27 that leave whole, which misses. Another 5 of its slowest cases hadn't ended. No rate was checked for a precursor of Mo, Ru or Hf, on a native oxide, or for any precursor on a layer. The SiOCH slab may not be in its lowest form. ", "definitions": "Energies are electronic ones, in eV, with no zero-point term. A binding energy, a top and a reaction energy count from the surface and the molecule apart, and are negative where they lie lower. A reaction's top is its highest saddle, or what stands in for one, and its products may lie higher still. Its barrier is that top above the whole molecule's bound state, as it's given. No barrier was searched between that state and the gas or a path's start, so the desorption barrier is taken as the binding's size. A reaction's values are those of the site where its path was followed, and its product may lie lower at another. A table of the fastest reaction's rates takes each method's own fastest at each temperature. But on a layer each reaction's way in from the gas was followed too, and gives the top where it's the harder step. A layer's loss counts from the intact layer, with any co-reactant apart. It's that of one of the better-held molecules, so a weaker one may go sooner, and the last ones later. A method that has no value for it is given r²SCAN+rVV10's in the fates. Those and the uptakes are a freshly dosed layer's, before any co-reactant. A star marks what is bound to the surface, and ·H a molecule or ligand that has taken up a hydrogen.", "rates": {"about": "Rates are by transition-state theory, from each named method's energies on r²SCAN+rVV10's structures, with a value for each temperature. The spread is the range of the methods' logarithms. rev-vdW-DF2 and optB88-vdW are close kin, so their agreement shows little. Gases are ideal, with their translation, rigid rotation, symmetry number and spin. Calculated vibrations are r²SCAN+rVV10's harmonic ones, of the whole molecule and of the surface's light atoms that it engages. A small imaginary one counts as real, and any under 50 cm⁻¹ is raised to that. Estimated vibrations come from a rule of ours, which turns a gas's rigid motions into soft vibrations and is fitted to calculated ones, so their prefactors are only typical ones. On 919 calculated states, most of them outside that fit, it misses the free energy's thermal part by 12% on average (about 13-fold in a rate at 280 °C), and by far more with bulky ligands, so it's shifted to match a like calculated state where there is one. For a bulky precursor that is bonded or reacting on an insulator's layer, that shift instead comes from fits of ours to how tightly its structure is held, made on about 4,000 calculated states. With each face left out in turn, they miss those states' thermal part by 5% on average (about threefold in a rate at 250 °C). They're less sure in the most crowded states, and at a top that is no saddle. On a conductor's layer the same fits are used, and are less sure, since they were made on insulators. They're corrected there by half of their mean miss on the clean face, for that precursor or else for others. Every site is taken to cover 0.2 nm², to match the calculated one, to ignore its neighbours and to trap each molecule that strikes it while it's empty. Desorption follows from that by detailed balance. “At once” marks a constant over kT/h, about 10¹³ s⁻¹, where this theory fails and no spread is given. A reaction's rate is how fast an unreacted site is converted for good, if that were its only reaction. A product can fall back until its by-product leaves, or until a further step uses it up, which is assumed to take a second. Only the time that a site spends unreacted is counted, so a rate can exceed that step's. A layer's group that leaves as a molecule counts as lost only once it's in the gas. An H atom that splits off an arriving molecule on a metal is assumed not to return. The rate includes the wait for a molecule, so it can't exceed the collisions, and methods that all reach that limit may still differ on the barrier. Tunnelling, other conformers and a weakly bound molecule's free gliding are left out, so the spread isn't the whole error. These are single steps on an ideal face, and not rates of growth.", "celsius": [150, 250, 350], "pressures_Pa": {"precursor": 10, "inhibitor": 100, "co-reactant": 100}}, "surfaces": {"Cu(111)": {"is": "bare Cu(111)", "work_function_eV": {"r²SCAN+rVV10": 4.93}}, "SiOCH": {"is": "methylated amorphous SiO₂ (a model of SiOCH), with 2.8 Si–CH₃ and 1.4 OH per nm²", "note": "This is one patch of 1.5 nm² of one glass, whose sites differ from each other and from other patches'. It has strained small rings, and hollows about 5 Å deep. Its methyls are all on top, where a real low-k film also has them inside, and often pores.", "slab's_band_edges_from_the_vacuum_eV": {"r²SCAN+rVV10": {"highest_filled": -7.73, "lowest_empty": -1.43}, "HSE06-D3(BJ)": {"highest_filled": -8.57, "lowest_empty": -1.24}}}}, "precursor_on_the_clean_surfaces": {"Cu(111)": {"cell": "0.88 nm², 64 atoms before the gas, 4×4 k-points and 540 eV", "whole_molecule": {"held_by": "no bond or hydrogen bond, going by distances", "shortest_distances_Å": {"its N to the face's Cu": 3.08}, "bader_charge_of_the_bound_molecule_e": -0.1, "binding_energy_eV": {"r²SCAN+rVV10": -0.8, "rev-vdW-DF2": -0.54, "optB88-vdW": -0.74, "spread": "0.26 eV (32%)"}, "vibrations": "calculated", "desorption": {"log10_prefactor_per_second_at_250_C": 17.4, "log10_rate_constant_per_second": {"r²SCAN+rVV10": [9.0, 10.7, 11.7], "rev-vdW-DF2": [12.2, "at once", "at once"], "optB88-vdW": [9.7, 11.2, 12.2], "spread": [3.2, null, null]}}}, "fastest_reaction_by_r²SCAN+rVV10_at_250_C": {"equation": "Si(NCO)₄ → Si(NCO)₃* + NCO*", "doubts": ["Some of these results are doubtful; see the notes after them."], "sort": "scission of its Si–NCO bond", "lengths_at_its_top_Å": {"Si–N, parting": 1.81}, "bader_charge_of_the_gas's_atoms_at_its_end_e": -0.8, "reaction_energy_eV": {"r²SCAN+rVV10": -1.02, "rev-vdW-DF2": -0.45, "optB88-vdW": -0.56, "spread": "0.57 eV (56%)"}, "vibrations": "calculated", "log10_prefactor_per_second_at_250_C": 11.4, "notes_on_the_results": {"doubts": ["Its saddle is DFT's version of a proposed path's top, and wasn't joined to the reactants and the product, so a higher one may lie on the way."]}}}, "SiOCH": {"cell": "1.45 nm², 109 atoms before the gas, 1×1 k-points and 540 eV", "whole_molecule": {"held_by": "1 hydrogen bond between its O and the face's H", "shortest_distances_Å": {"its O to the face's H": 2.24}, "bader_charge_of_the_bound_molecule_e": -0.02, "binding_energy_eV": {"r²SCAN+rVV10": -0.93, "rev-vdW-DF2": -0.71, "optB88-vdW": -1.06, "HSE06-D3(BJ)": -0.95, "ωB97M-V": -0.98, "spread": "0.35 eV (38%)"}, "vibrations": "calculated", "desorption": {"log10_prefactor_per_second_at_250_C": 19.5, "log10_rate_constant_per_second": {"r²SCAN+rVV10": [9.7, 11.6, 12.8], "rev-vdW-DF2": [12.4, "at once", "at once"], "optB88-vdW": [8.2, 10.3, 11.8], "HSE06-D3(BJ)": [9.5, 11.4, 12.7], "ωB97M-V": [9.1, 11.1, 12.4], "spread": [4.2, null, null]}}}, "fastest_reaction_by_r²SCAN+rVV10_at_250_C": {"equation": "O–H* + Si(NCO)₄ → O–Si(NCO)₃* + HNCO", "sort": "exchange of its NCO with the face's O–H", "lengths_at_its_top_Å": {"O–H, parting": 1.08, "Si–N, parting": 2.07, "H–N, forming": 1.44, "Si–O, forming": 1.76}, "reaction_energy_with_the_by_product_in_the_gas_eV": {"r²SCAN+rVV10": -0.72, "rev-vdW-DF2": -0.66, "optB88-vdW": -0.85, "HSE06-D3(BJ)": -0.8, "ωB97M-V": -0.74, "spread": "0.19 eV (26%)"}, "the_same_with_the_product_settled_to_a_lower_form_which_the_rates_do_not_use_eV": {"r²SCAN+rVV10": -0.85, "rev-vdW-DF2": -0.75, "optB88-vdW": -0.98, "HSE06-D3(BJ)": -0.93, "ωB97M-V": -0.88, "spread": "0.23 eV (27%)"}, "desorption_barrier_of_the_by_product_eV": {"r²SCAN+rVV10": 0.47, "rev-vdW-DF2": 0.42, "optB88-vdW": 0.56, "HSE06-D3(BJ)": 0.48, "ωB97M-V": 0.49, "spread": "0.14 eV (30%)"}, "vibrations": "calculated", "log10_prefactor_per_second_at_250_C": 12.8}, "other_reactions": [{"equation": "Si(NCO)₄ → SiC₄N₄O₄(CH₃)*, with what it took from the face in brackets", "r²SCAN+rVV10": {"reaction_energy_eV": -1.2}}]}}, "inhibitor_on_the_clean_surfaces": {"Cu(111)": {"cell": "0.88 nm², 64 atoms before the gas, 4×4 k-points and 510 eV", "whole_molecule": {"held_by": "1 bond between its S and the face's Cu", "shortest_distances_Å": {"its S to the face's Cu": 2.34}, "bader_charge_of_the_bound_molecule_e": 0.05, "binding_energy_eV": {"r²SCAN+rVV10": -1.14, "rev-vdW-DF2": -0.9, "optB88-vdW": -1.0, "spread": "0.24 eV (21%)"}, "vibrations": "calculated", "desorption": {"log10_prefactor_per_second_at_250_C": 17.3, "log10_rate_constant_per_second": {"r²SCAN+rVV10": [4.6, 7.0, 8.7], "rev-vdW-DF2": [7.4, 9.3, 10.6], "optB88-vdW": [6.3, 8.4, 9.9], "spread": [2.8, 2.3, 1.9]}}}, "fastest_reaction_by_r²SCAN+rVV10_at_250_C": {"equation": "BuSH → SBu* + H*, by S–H scission", "doubts": ["Some of these results are doubtful; see the notes after them."], "sort": "scission of its S–H bond", "lengths_at_its_top_Å": {"S–H, parting": 1.67}, "bader_charge_of_the_gas's_atoms_at_its_end_e": -0.68, "reaction_energy_eV": {"r²SCAN+rVV10": -1.89, "rev-vdW-DF2": -1.42, "optB88-vdW": -1.44, "spread": "0.47 eV (25%)"}, "vibrations": "calculated", "log10_prefactor_per_second_at_250_C": 13.1, "notes_on_the_results": {"doubts": ["Its reaction energy is that of a lower form of the product, to which no way was calculated."]}}, "other_reactions": [{"equation": "BuSH → SH* + C₄H₉*", "doubts": ["Some of these results are doubtful; see the notes after them."], "r²SCAN+rVV10": {"reaction_energy_eV": -1.34}, "notes_on_the_results": {"doubts": ["At 250 °C its product mostly falls back.", "Its reaction energy is that of a lower form of the product, to which no way was calculated."]}}]}, "SiOCH": {"cell": "1.45 nm², 109 atoms before the gas, 1×1 k-points and 540 eV", "whole_molecule": {"held_by": "1 hydrogen bond between its S and the face's H and 1 hydrogen bond between its H and the face's O", "shortest_distances_Å": {"its S to the face's H": 2.22, "its H to the face's O": 2.27}, "bader_charge_of_the_bound_molecule_e": 0.06, "binding_energy_eV": {"r²SCAN+rVV10": -0.76, "rev-vdW-DF2": -0.75, "optB88-vdW": -0.96, "HSE06-D3(BJ)": -0.87, "ωB97M-V": -0.77, "spread": "0.21 eV (28%)"}, "vibrations": "calculated", "desorption": {"log10_prefactor_per_second_at_250_C": 16.9, "log10_rate_constant_per_second": {"r²SCAN+rVV10": [9.3, 10.8, 11.7], "rev-vdW-DF2": [9.4, 10.8, 11.8], "optB88-vdW": [6.8, 8.8, 10.1], "HSE06-D3(BJ)": [7.9, 9.6, 10.8], "ωB97M-V": [9.1, 10.6, 11.6], "spread": [2.6, 2.0, 1.7]}}}, "fastest_reaction_by_r²SCAN+rVV10_at_250_C": {"equation": "OH* + BuSH → SBu* + H₂O", "sort": "condensation of its S–H with the face's O–H group", "lengths_at_its_top_Å": {"S–H, parting": 1.76, "Si–O, parting": 1.8, "H–O, forming": 1.11, "Si–S, forming": 2.4}, "reaction_energy_with_the_by_product_in_the_gas_eV": {"r²SCAN+rVV10": 0.29, "rev-vdW-DF2": 0.25, "optB88-vdW": 0.14, "HSE06-D3(BJ)": 0.13, "ωB97M-V": 0.24, "spread": "0.16 eV (55%)"}, "desorption_barrier_of_the_by_product_eV": {"r²SCAN+rVV10": 0.32, "rev-vdW-DF2": 0.26, "optB88-vdW": 0.31, "HSE06-D3(BJ)": 0.26, "ωB97M-V": 0.28, "spread": "0.06 eV (19%)"}, "vibrations": "calculated and estimated", "log10_prefactor_per_second_at_250_C": 11.5}, "other_reactions": [{"equation": "BuSH → SBu* + H*, by S–H scission, opening one of the face's Si–O bonds", "r²SCAN+rVV10": {"reaction_energy_eV": -0.4}, "notes_on_the_results": {"doubts": ["At 250 °C its product mostly falls back."]}}]}}, "inhibitor_layers": {"Cu(111)": {"form": "a layer of C₄H₉S from BuSH, held by S–Cu bonds (BuSH → C₄H₉S* + ½ H₂)", "molecules_in_the_cell": 9, "molecules_per_nm2": 6.1, "height_Å": 7.9, "bonds_to_the_face": {"S–Cu": {"for_each_molecule": 3.0, "mean_Å": 2.31}}, "share_of_the_face_hidden_from_above": 0.97, "widest_opening_from_above_Å": 0.4, "widest_opening_with_one_missing_Å": 2.2, "energy_of_adding_the_first_eV": {"r²SCAN+rVV10": -1.59, "rev-vdW-DF2": -1.2, "optB88-vdW": -1.23, "spread": "0.39 eV (25%)"}, "loss_by_heat": {"equation": "C₄H₉S* → C₄H₉* + S*", "doubts": ["Some of these results are doubtful; see the notes after them."], "reaction_energy_eV": {"r²SCAN+rVV10": 1.39, "rev-vdW-DF2": 1.29, "optB88-vdW": 1.25, "spread": "0.14 eV (10%)"}, "vibrations": "calculated and estimated", "log10_rate_of_crossing_its_top_per_molecule_per_second": {"r²SCAN+rVV10": [-5.1, -1.6, 0.7], "rev-vdW-DF2": [-3.7, -0.5, 1.7], "optB88-vdW": [-3.4, -0.3, 1.9], "spread": [1.7, 1.3, 1.2]}, "notes_on_the_results": {"doubts": ["By r²SCAN+rVV10 at 250 °C its product mostly falls back, so its rate of crossing is an upper limit on its decomposing by this path.", "In C₄H₉S* → C₄H₉* + S* nothing was followed to the gas. Its products lie where the path ended, which may be far above their lowest places. So the molecule may decompose nearly as fast as it crosses that top."]}}, "loss_by_H₂O": {"equation": "C₄H₉S* + H₂O → BuSH + OH*", "doubts": ["Some of these results are doubtful; see the notes after them."], "reaction_energy_with_the_by_product_in_the_gas_eV": {"r²SCAN+rVV10": 1.75, "rev-vdW-DF2": 1.65, "optB88-vdW": 1.76, "spread": "0.11 eV (6%)"}, "the_same_with_the_product_settled_to_a_lower_form_which_the_rates_do_not_use_eV": {"r²SCAN+rVV10": 1.51, "rev-vdW-DF2": 1.42, "optB88-vdW": 1.52, "spread": "0.10 eV (7%)"}, "vibrations": "calculated", "notes_on_the_results": {"doubts": ["A stretch of its way has no located saddle, and a higher one may lie there.", "This is of H₂O's binding. No bound state of the whole molecule was found."]}}}, "SiOCH": {"no_layer": "No layer was built, since by r²SCAN+rVV10 the whole molecule leaves within a second even at 100 °C, and no reaction that was found would leave a lasting product within an hour at 1 kPa and up to 400 °C."}}, "precursor_on_a_layer_with_one_molecule_missing": {"Cu(111)": {"note": "These take the layer as given, though r²SCAN+rVV10 doesn't show it to stay at 350 °C.", "cell": "1.48 nm², with 220 atoms in the slab and its layer, 2×2 k-points and a cutoff of 540 eV", "whole_molecule": {"held_by": "no bond or hydrogen bond, going by distances", "shortest_distances_Å": {"its C to an inhibitor's H": 2.63}, "height_of_its_Si_above_the_undisturbed_layer's_highest_heavy_atom_Å": 0.7, "bader_charge_of_the_bound_molecule_e": -0.04, "binding_energy_eV": {"r²SCAN+rVV10": -0.76, "rev-vdW-DF2": -0.6, "optB88-vdW": -0.95, "spread": "0.35 eV (46%)"}, "vibrations": "estimated", "desorption": {"log10_prefactor_per_second_at_250_C": 17.8, "log10_rate_constant_per_second": {"r²SCAN+rVV10": [10.1, 11.6, 12.6], "rev-vdW-DF2": [11.9, "at once", "at once"], "optB88-vdW": [7.8, 9.7, 11.0], "spread": [4.1, null, null]}}}, "fastest_reaction_by_r²SCAN+rVV10_at_250_C": {"equation": "[C₄H₉S]* + Si(NCO)₄ → NCO* + [C₄H₉S]Si(NCO)₃, where the inhibitor's group is in square brackets", "sort": "an attack at the S that anchors the inhibitor, with a ligand going to the face's Cu", "lengths_at_its_top_Å": {"Si–N, parting": 2.62, "Si–S, forming": 2.11}, "reaction_energy_with_the_by_product_in_the_gas_eV": {"r²SCAN+rVV10": 0.96, "rev-vdW-DF2": 0.95, "optB88-vdW": 1.04, "spread": "0.09 eV (9%)"}, "desorption_barrier_of_the_by_product_eV": {"r²SCAN+rVV10": 0.81, "rev-vdW-DF2": 0.68, "optB88-vdW": 1.14, "spread": "0.46 eV (57%)"}, "vibrations": "estimated", "log10_prefactor_per_second_at_250_C": 9.0}}}, "comparison": {"about": "These are calculated steps on ideal slabs, and no forecast of whether or where a film grows, even where the methods agree. A rule that we built on such steps called 22 of 50 published cases of selective deposition rightly (44%), where always saying “no selectivity” gets 25. What follows comes from the same states as the rates above. The precursor's uptake is how often an empty site gains it for at least a second. Where the bound molecule stays that long, every collision is assumed to count, less any that a calculated saddle before that state turns back. Otherwise it's the collisions times the chance of its likeliest reaction that leaves its central atom there. It has a range where a product can fall back or carry that atom off, or where the whole molecule, if it ignored its neighbours, would fill most sites but leaves within a second, as the further step that uses that state up takes a second or no time. Where r²SCAN+rVV10 has a by-product leave within that second, its calculated exit is the further step, and gives no range. By our own criterion the inhibitor stays where a lone molecule takes the layer's form within 100 s at 100 Pa, and then can't return to the gas within a second. A form that loses an H to a metal, or an acidic one to a bare metallic nitride's N or a metal's adsorbed O (whose hop to the metal is assumed), stays instead unless it's over 0.2 eV uphill in free energy, with that H adsorbed or gone as H₂ at 0.1 Pa, and always where we lack the H's energy. The layer is then taken to be complete, unless heat removes one of its molecules, or takes one over the top of a scission on a metal (other than a β hydrogen's), within a second, which may only thin it, and the precursor then has no rate. Nor has it where a form that wouldn't last crosses such a top, or loses one of two fragments other than H, sooner than it returns to the gas. Otherwise, where no form stays the surface is taken to be clean, though a few molecules may still break there, and where only another form does, whose layer wasn't calculated, the precursor has no rate. A layer is full by our own cut-off on what a further molecule gains, and a missing molecule's site is as it was before the inhibitor came. Further bonds, cross-links and reactions of a molecule's leftover ligands are left out, and only a few sorts of loss were searched. A form that has given off a by-product is assumed not to return, though on a hydroxylated oxide it might, by taking a neighbouring OH's proton.", "the_inhibitor's_fate": {"Cu(111)": {"r²SCAN+rVV10": ["stays", "stays", "may decompose"], "rev-vdW-DF2": ["stays", "stays", "may decompose"], "optB88-vdW": ["stays", "stays", "thins or decomposes"]}, "SiOCH": {"r²SCAN+rVV10": ["reacts too slowly to stay", "reacts too slowly to stay", "reacts too slowly to stay"], "rev-vdW-DF2": ["reacts too slowly to stay", "reacts too slowly to stay", "reacts too slowly to stay"], "optB88-vdW": ["reacts too slowly to stay", "reacts too slowly to stay", "reacts too slowly to stay"], "HSE06-D3(BJ)": ["reacts too slowly to stay", "reacts too slowly to stay", "reacts too slowly to stay"], "ωB97M-V": ["reacts too slowly to stay", "reacts too slowly to stay", "reacts too slowly to stay"]}}, "log10_of_the_precursor's_uptake_on_Cu(111)_over_that_on_SiOCH": {"without the inhibitor": {"r²SCAN+rVV10": [3.3, 2.6, "0.6 to 2.5"], "rev-vdW-DF2": [-0.1, "-2.0 to 0.3", "-3.5 to 0.4"], "optB88-vdW": [-1.2, "-3.0 to -0.5", "-4.3 to -0.3"], "spread": [4.5, 5.6, 4.9]}}, "at_250_C": {"the inhibitor": "By r²SCAN+rVV10, on Cu(111) the inhibitor stays, and on SiOCH it reacts too slowly to stay. On Cu(111) heat breaks up a better-held molecule of the layer in very roughly 10^2 s (C₄H₉S* → C₄H₉* + S*, +1.4 eV), though its fragments lie so high, where its path ended, that they would nearly always rejoin. What that leaves can differ from the calculated gap.", "without the inhibitor": "By r²SCAN+rVV10, on Cu(111) the precursor is taken up by reacting (Si(NCO)₄ → Si(NCO)₃* + NCO*), at about 10^-5 s⁻¹. On Cu(111) part of that reaction's way has no calculated top, so the rate may be too high. On SiOCH the precursor is taken up by reacting (O–H* + Si(NCO)₄ → O–Si(NCO)₃* + HNCO), at about 10^-8 s⁻¹. Its calculated uptake is at least tenfold faster on Cu(111) by r²SCAN+rVV10, but left undecided between the two by rev-vdW-DF2 and optB88-vdW. It's under 10^-4 s⁻¹ on both by all 3 methods."}}, "run_times": {"about": "Measured hours of all the calculations that this pair draws on, most of which other records share. A card is a GPU.", "programs": ["dft", "dft", "PET-MAD-S 1.6.0", "simple-dftd3 1.7"], "r²SCAN+rVV10": {"core_hours": 1571.86}, "rev-vdW-DF2": {"core_hours": 205.56}, "optB88-vdW": {"core_hours": 221.17}, "HSE06-D3(BJ)": {"core_hours": 16.76, "card_hours": 0.04}, "ωB97M-V": {"core_hours": 98.37, "card_hours": 0.07}, "searches, and other runs": {"core_hours": 711.47, "card_hours": 0.19}}}